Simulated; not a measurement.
{"formula": "ZrPdSn", "space_group": "F-43m", "property": "Bader charges", "method": {"name": "r²SCAN, with Bader's analysis of the density", "program": "our DFT code", "known_error": "In our tests on over 100 crystals, our DFT code's and VASP's mean charges of an element differed by 0.01 e in the median, and by about 0.3 e at most, in perchlorates, where our DFT code's match a calculation with all the electrons."}, "notes": ["A Bader charge is not an oxidation state: in a salt it's usually smaller, and in an alloy it also counts how the atoms share the space.", "Our own script averages the atoms' charges, and gives any maximum of the density on a bond between two like atoms of a non-metal or metalloid to those atoms.", "The values leave out spin–orbit coupling.", "The remaining notes are on the crystal's structure and ground state.", "In an intermetallic compound, boride, carbide or silicide of a transition metal, the gap in r²SCAN can be too wide as well as too narrow."], "caution": "The crystal's structure or ground state is in some doubt; see the notes after the results.", "values": {"mean_charges_e": {"Zr": 1.67, "Pd": -1.45, "Sn": -0.21}, "mean_basin_volumes_Å3": {"Zr": 15.5, "Pd": 23.3, "Sn": 25.4}}, "structure": {"cell": {"a": 6.357}, "sites": [["Zr", "4a", 0, 0, 0], ["Pd", "4c", 0.25, 0.25, 0.25], ["Sn", "4b", 0.5, 0.5, 0.5]], "relaxed_in": "r²SCAN", "starting_structure": "a calculated one from the Materials Project"}, "ground_state": {"method": "r²SCAN", "program": "our DFT code", "energy_above_hull_meV_per_atom": 0, "magnetic_order": "none"}, "notes_on_the_results": {"notes": ["The remaining notes are on the crystal's structure and ground state.", "Learned potentials relaxed some other structures of this formula and put them higher, and DFT didn't calculate them, so one may still be lower."]}, "run_times": {"this_property": ["Our DFT code, r²SCAN single point with Bader charges (3 atoms, 9×9×9 k-mesh): 4 s on 4 vCPUs (AMD EPYC)."]}}